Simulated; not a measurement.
{"formula": "Ca(OH)I", "space_group": "C2/m", "property": "band gap under pressure", "method": {"name": "r²SCAN+rVV10, from cells of slightly less and more volume with the shape and atoms relaxed, at 0 K", "program": "dft", "known_error": "In our tests of r²SCAN on nine mostly stiff crystals without moments, the gap's dE/d ln V was on average 1.0 eV from the measured one and its dE/dP 7 meV per GPa, though a soft crystal's error per GPa can be many times that."}, "notes": ["The slopes leave out spin–orbit coupling, which can change them.", "The remaining notes are on the crystal's structure and ground state.", "The gap in r²SCAN+rVV10 is typically 20 to 30% too narrow, by our tests."], "caution": "The crystal's structure or ground state is in some doubt; see the notes after the results.", "values": {"gap_slope_with_pressure_meV_per_GPa": 164, "gap_slope_with_log_volume_eV": -4.94, "least_direct_gap_slope_with_log_volume_eV": -4.95, "hydrostatic_bulk_modulus_GPa": 30.2}, "structure": {"cell": {"a": 11.903, "b": 4.137, "c": 7.06, "beta": 108.7}, "sites": [["Ca", "4i", 0.2083, 0, 0.2857], ["O", "4i", 0.3373, 0, 0.6109], ["H", "4i", 0.4211, 0, 0.6266], ["I", "4i", 0.0995, 0, 0.8066]], "relaxed_in": "r²SCAN+rVV10", "starting_structure": "a calculated one, made by putting other elements into a structure from the Materials Project or the Crystallography Open Database and relaxing it with the learned potential PET-OMat"}, "ground_state": {"method": "r²SCAN+rVV10", "program": "dft", "energy_above_hull_meV_per_atom": 0, "band_gap_eV": 4.5, "band_gap_with_spin_orbit_eV": 4.4, "magnetic_order": "none"}, "notes_on_the_results": {"notes": ["With 2% less and more volume (steps of 0.02 in ln V), and the shape and atoms relaxed, the pressure changes by +0.64 and −0.57 GPa, which is a bulk modulus of 30.2 GPa. Each 1% of volume changes a by 0.53%, b by 0.16% and c by 0.36%, and the angles too.", "The r²SCAN+rVV10 gap changes by +100 meV when squeezed and by −98 meV when stretched, so dE/d ln V is −4.94 eV and dE/dP is 163.5 meV per GPa.", "The least direct gap changes by +99 meV when squeezed and by −99 meV when stretched, so its dE/d ln V is −4.95 eV and its dE/dP is 164.1 meV per GPa.", "The remaining notes are on the crystal's structure and ground state.", "The crystal's strongest bonds, judged by their lengths, formed layers before its relaxation, and now form a three-dimensional network."]}, "run_times": {"this_property": ["r²SCAN+rVV10 relaxation in a fixed cell, 9 runs (8 atoms, 240 k-points): from 9 s (2 steps) to 34 s (4 steps) on 16 vCPUs (Intel Xeon), summing to 2.5 min.", "r²SCAN+rVV10 single point with band energies, 3 runs (8 atoms, 72 k-points, bands at 61 k-points): 15 s each on 4 vCPUs (Intel Xeon), summing to 45 s.", "Together these used 44 vCPU-minutes."]}}